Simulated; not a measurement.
{"formula": "Ca2IrZn3Ge4", "space_group": "P-4m2", "property": "Bader charges", "method": {"name": "r²SCAN, with Bader's analysis of the density", "program": "our DFT code", "known_error": "In our tests on over 100 crystals, our DFT code's and VASP's mean charges of an element differed by 0.01 e in the median, and by about 0.3 e at most, in perchlorates, where our DFT code's match a calculation with all the electrons."}, "notes": ["Sites are numbered by element in the order of the structure's list, and are given only where an element's atoms differ by 0.05 e or more.", "A Bader charge is not an oxidation state: in a salt it's usually smaller, and in an alloy it also counts how the atoms share the space.", "Our own script averages the atoms' charges, and gives any maximum of the density on a bond between two like atoms of a non-metal or metalloid to those atoms.", "Electrons between the atoms, as in an electride, count as an atom's unless the density has a maximum there.", "The values leave out spin–orbit coupling."], "values": {"mean_charges_e": {"Ca": 1.41, "Ir": -1.11, "Zn": 0.03, "Ge": -0.45}, "charges_of_unlike_sites_e": {"Zn1": 0.29, "Zn2": -0.09, "Ge1": -0.47, "Ge2": -0.49, "Ge3": -0.43}, "mean_basin_volumes_Å3": {"Ca": 14.1, "Ir": 24.4, "Zn": 16.1, "Ge": 21.4}}, "structure": {"cell": {"a": 4.188, "c": 10.631}, "sites": [["Ca", "2g", 0, 0.5, 0.243], ["Ir", "1a", 0, 0, 0], ["Zn", "1b", 0.5, 0.5, 0], ["Zn", "2g", 0, 0.5, 0.6387], ["Ge", "1c", 0.5, 0.5, 0.5], ["Ge", "1d", 0, 0, 0.5], ["Ge", "2g", 0, 0.5, 0.8688]], "relaxed_in": "r²SCAN", "starting_structure": "a calculated one from the Alexandria database"}, "ground_state": {"method": "r²SCAN", "program": "our DFT code", "energy_above_hull_meV_per_atom": 95, "magnetic_order": "none"}, "run_times": {"this_property": ["Our DFT code, r²SCAN single point with Bader charges (10 atoms, 486 k-points): 37 s on 4 vCPUs (AMD EPYC)."]}}